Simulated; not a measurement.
{"formula": "HfTi2Zn3", "space_group": "P-3m1", "property": "electric field gradients and quadrupole couplings", "method": {"name": "r²SCAN", "program": "dft", "known_error": "In our tests on 74 crystals, 83 quadrupole couplings of various elements lay typically 10% from the measured ones, and within 25% four times in five, though small ones can be far off."}, "notes": ["The gradients are for atoms at rest. Vzz is the tensor's principal value of largest size. A coupling is the size of eQVzz/h, for the isotope's tabulated quadrupole moment Q (Stone, IAEA, INDC(NDS)-0833, 2021). A site's number counts its element's sites in the structure's order.", "Spin–orbit coupling is left out, which can move the gradients at and beside Hf. In our tests it moved some heavy elements' by next to nothing, and Bi's in Bi₂Se₃ by over half."], "caution": "Some of these results are doubtful; see the notes after them.", "structure": {"cell": {"a": 4.492, "c": 5.517}, "sites": [["Hf", "1a", 0, 0, 0], ["Ti", "2d", "1/3", "2/3", 0.3381], ["Zn", "1b", 0, 0, 0.5], ["Zn", "2d", "1/3", "2/3", 0.827]], "relaxed_in": "r²SCAN", "starting_structure": "a calculated one from the Alexandria database"}, "values": {"sites": {"Hf": {"Vzz_1e21_V_per_m2": -2.01, "asymmetry": 0.0, "isotope": "177Hf", "quadrupole_coupling_size_MHz": 163, "highest_NQR_line_MHz": 35.0}, "Ti": {"Vzz_1e21_V_per_m2": 0.2, "asymmetry": 0.0, "isotope": "49Ti", "quadrupole_coupling_size_MHz": 1.17, "highest_NQR_line_MHz": 0.251}, "Zn1": {"Vzz_1e21_V_per_m2": -0.08, "asymmetry": 0.0, "Vzz_axis": "along c (towards a neighbouring Hf)", "isotope": "67Zn", "quadrupole_coupling_size_MHz": 0.235, "highest_NQR_line_MHz": 0.07}, "Zn2": {"Vzz_1e21_V_per_m2": 0.19, "asymmetry": 0.0, "Vzz_axis": "along c (towards a neighbouring Ti)", "isotope": "67Zn", "quadrupole_coupling_size_MHz": 0.564, "highest_NQR_line_MHz": 0.169}}}, "ground_state": {"method": "r²SCAN", "program": "dft", "energy_above_hull_meV_per_atom": 37, "magnetic_order": "none"}, "notes_on_the_results": {"notes": ["At Hf and Ti, a coarser mesh of k-points may change the gradient by up to a quarter, or by 0.04 × 10²¹ V/m² where it is small."]}, "run_times": {"this_property": ["r²SCAN single point with electric field gradients (6 atoms, 3,888 k-points): 23 s on 16 vCPUs (Intel Xeon).", "r²SCAN single point with electric field gradients (6 atoms, 2,304 k-points): 36 s on 4 vCPUs (Intel Xeon).", "Together these used 8.5 vCPU-minutes."]}}